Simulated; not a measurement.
{"formula": "C11H21AlO6", "space_group": "P-1", "property": "refractive index and optical absorption", "method": {"name": "r²SCAN+rVV10 by independent particles, moved to HSE06's gap, without excitons, local fields, phonons or spin–orbit coupling", "program": "dft", "known_error": "In our tests on three crystals of molecules or rare-gas atoms the refractive index was 6 to 9% too high, partly because their relaxed cells are denser than the measured ones."}, "notes": ["The onsets rest on HSE06's gap, which is too narrow in such crystals, and leave out excitons, which lower a real edge and so take back much of that error, or reverse it. In our two tests, that gap lay 0.3 and 0.4 eV above the measured edge of absorption.", "Coordinates of k are in the reciprocal axes of the conventional cell.", "The remaining notes are on the crystal's structure and ground state.", "In a crystal of molecules, the gap in r²SCAN+rVV10 was typically 35 to 45% narrower than by G₀W₀ in our tests."], "structure": {"cell": {"a": 8.023, "b": 8.784, "c": 12.209, "alpha": 70.6, "beta": 71.81, "gamma": 62.86}, "sites": [["Al", "2i", 0.0673, 0.1374, 0.4148], ["H", "2i", 0.038, 0.7916, 0.2706], ["H", "2i", 0.0761, 0.5816, 0.501], ["H", "2i", 0.0941, 0.5229, 0.651], ["H", "2i", 0.0856, 0.5879, 0.9346], ["H", "2i", 0.1641, 0.2273, 0.6218], ["H", "2i", 0.1478, 0.5464, 0.134], ["H", "2i", 0.1907, 0.1056, 0.7681], ["H", "2i", 0.2208, 0.7261, 0.0755], ["H", "2i", 0.2534, 0.6055, 0.5407], ["H", "2i", 0.3049, 0.909, 0.6324], ["H", "2i", 0.2897, 0.522, 0.3139], ["H", "2i", 0.3504, 0.5325, 0.0191], ["H", "2i", 0.4025, 0.1046, 0.2797], ["H", "2i", 0.3963, 0.1059, 0.425], ["H", "2i", 0.4101, 0.3474, 0.695], ["H", "2i", 0.3621, 0.773, 0.264], ["H", "2i", 0.4208, 0.9147, 0.3944], ["H", "2i", 0.4357, 0.0699, 0.8507], ["H", "2i", 0.4643, 0.3363, 0.2566], ["H", "2i", 0.4826, 0.1543, 0.9462], ["H", "2i", 0.4955, 0.6039, 0.6304], ["C", "2i", 0.0846, 0.6936, 0.9631], ["C", "2i", 0.088, 0.8481, 0.767], ["C", "2i", 0.1036, 0.6203, 0.568], ["C", "2i", 0.1142, 0.14, 0.698], ["C", "2i", 0.1209, 0.1902, -0.0058], ["C", "2i", 0.1507, 0.9749, 0.6632], ["C", "2i", 0.2091, 0.6208, 0.0541], ["C", "2i", 0.3481, 0.0583, 0.373], ["C", "2i", 0.4127, 0.1895, 0.8727], ["C", "2i", 0.4431, 0.4459, 0.2896], ["C", "2i", 0.4867, 0.3048, 0.7674], ["O", "2i", 0.0249, 0.2053, 0.24], ["O", "2i", 0.0493, 0.0085, 0.5772], ["O", "2i", 0.1611, 0.8012, 0.8612], ["O", "2i", 0.194, 0.0339, 0.0325], ["O", "2i", 0.2095, 0.2853, 0.91], ["O", "2i", 0.4668, 0.4517, 0.8017]], "relaxed_in": "r²SCAN+rVV10", "starting_structure": "a measured one from the Crystallography Open Database"}, "values": {"refractive_index_at_long_wavelengths": 1.54, "electronic_permittivity": 2.36, "refractive_index_at_589_nm": 1.55, "refractive_index_at_589_nm_by_polarisation": {"at 42° from c": 1.52, "at 37° from a": 1.56, "at 37° from b": 1.57}, "birefringence_at_long_wavelengths": 0.044, "birefringence_at_589_nm": 0.046, "abbe_number": 59, "onset_of_direct_absorption_at_1_per_μm_eV": 5.13, "onset_above_band_gap_eV": 0.02, "onset_of_direct_absorption_at_10_per_μm_eV": 7.31, "direct_absorption_at_589_nm_per_μm": 0, "efficiency_of_an_ideal_solar_cell_0.5_μm_thick_by_direct_absorption_percent": 0.0}, "ground_state": {"method": "r²SCAN+rVV10", "program": "dft", "energy_above_hull_meV_per_atom": 240, "magnetic_order": "none"}, "notes_on_the_results": {"notes": ["Every transition is moved up by 1.11 eV, which makes the least direct gap 5.11 eV, as in HSE06. That is also its band gap.", "The transition across r²SCAN+rVV10's least direct gap, at the zone-boundary point k = (0.5, 0, 0.5), is forbidden or nearly so: its Kane energy 2|p|²/m is under 0.01 eV. The first transition at that point whose mean Kane energy is 1 eV or more lies 2.74 eV higher.", "Some polarisation reaches 1 per μm at 5.12 eV, and at 5.49 eV all of them do, a spread of 0.38 eV. The first polarisation lies at 31° from a and the last at 50° from c, 72° apart. In between, the strongest absorption falls back to 0.10 per μm, at 5.37 eV.", "Up to 12 eV, the mean ε₂, smoothed by 0.1 eV, has peaks of 0.29 at 6.7 eV, 1.2 at 8.0 eV and 1.8 at 10.4 eV.", "The remaining notes are on the crystal's structure and ground state.", "Its volume ends 6% smaller than in the measured structure from which it began. The calculation leaves out thermal and zero-point expansion."]}, "run_times": {"this_property": ["HSE06 single point with band energies (78 atoms, 12 k-points, bands at 6 k-points): 48 s on 32 vCPUs (Intel Xeon).", "r²SCAN+rVV10 single point with independent-particle optics (78 atoms, 32 k-points, 282 bands, k·p interpolation between the k-points): 2.2 min on 16 vCPUs (Intel Xeon).", "r²SCAN+rVV10 single point with independent-particle optics (78 atoms, 32 k-points, 1 k-point for the optics, 114 empty bands): 51 s on 16 vCPUs (AMD EPYC).", "Together these used 75 vCPU-minutes."]}}